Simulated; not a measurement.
{"formula": "ZrTiN2", "space_group": "P4/mmm", "property": "lattice thermal conductivity", "of": {"temperature_K": 600}, "method": {"name": "the phonons' Boltzmann equation with three-phonon, four-phonon and isotope scattering but none by electrons, and wave-like tunnelling between branches, on forces from r²SCAN", "program": "The DFT code, phono3py 4.13 and FourPhonon 1.3, with our own scripts for the force constants", "known_error": "In our test on six metals, against the lattice's part in published calculations that have the electrons' scattering, three came within 15% and three were about 2 to 4 times too high, and four carbides and nitrides that we checked for their high values were 4 to 9 times too high."}, "notes": ["The conductivity is the ordered model's. Scattering by disorder is left out, so the disordered alloy's may be several times lower, above all where it mixes unlike masses.", "The conductivity is a mean over directions, for the perfect lattice as it is at 0 K, whether or not that survives to this temperature.", "The force constants were fitted to the forces in 96 randomly displaced supercells, without the long-range forces of Born charges, which need a gap.", "In r²SCAN the crystal has no gap, or one of under 0.1 eV. Heat that electrons carry, which is most of a good metal's, is left out, and so is their scattering of phonons. In our test, InAs, InSb and black phosphorus, whose calculated gaps are under 0.1 eV, came within 13% of their measured conductivities. Cu, TiC and θ-TaN came within 15% of the lattice's part in published calculations that have that scattering, but W was 4 times as high. Al was about 2 to 3.5 times as high as published even without it. TiN, HfN, TaC and NbC, which were checked for their high values, were 4 to 9 times as high as published lattice parts.", "The strongest bonds set the cubic forces' share, which says little of a loosely held atom.", "The carriers' medians are weighted by the heat that each mode carries, and that of the free path needn't be the product of the other two. These medians follow whichever modes still carry the heat, so more scattering can raise them.", "Branches are counted from the lowest at each wavevector.", "The phonons' mesh has 3,757 wavevectors, and a listed mode's share of the heat is that of all its equivalent wavevectors together. The modes nearest Γ also stand for the longer waves that the mesh misses, so their shares, and those of the lowest frequencies, depend on the mesh. The four-phonon rates are sampled at random, so the lifetime and share of a mode that is scattered mostly that way can be far off.", "Tunnelling between branches is in the conductivity, and is left out of the shares of the heat and of the medians. Tunnelling isn't calculated again for any figure in grains, with one isotope or without four-phonon scattering.", "The grains' walls are taken to scatter every phonon.", "The heat capacity and the diffusivity too are the vibrations' alone.", "The supercells' electrons are smeared by 0.2 eV, which weakens any anomaly that comes from the Fermi surface.", "Wavevectors q are in the reciprocal axes of the conventional cell."], "caution": "Some of these results are doubtful; see the notes after them.", "values": {"conductivity_W_per_m_K": 10, "conductivity_by_axis_W_per_m_K": {"a": 10, "b": 10, "c": 9.6}, "isotopically_pure_conductivity_W_per_m_K": 10, "conductivity_in_100_nm_grains_W_per_m_K": 6.8, "lattice_thermal_diffusivity_mm2_per_s": 2.8, "isochoric_heat_capacity_MJ_per_m3_K": 3.54, "heat_carriers": {"median_free_path_nm": 31, "median_speed_km_per_s": 4.4, "median_lifetime_ps": 7.0, "percent_of_heat_capacity_that_carries_half_the_heat": 0.84}, "frequency_below_which_heat_is_carried_cm-1": {"50%": 118, "90%": 223}, "percent_of_heat_by_frequency_cm-1": {"0 to 100": 40, "100 to 200": 46, "200 to 300": 8, "300 to 400": 0, "400 to 500": 0, "500 to 600": 5, "over 600": 1}, "percent_of_heat_by_branch": {"1": 30, "2": 29, "3": 27, "4": 4, "5": 2, "6": 2, "7 to 12": 6}, "modes_that_carry_the_most_heat": [{"branch": 3, "at": "q = (1/17, 0, 1/13)", "equivalent_wavevectors": 8, "frequency_cm-1": 69, "speed_km_per_s": 8.1, "lifetime_ps": 24, "percent_of_heat": 5.2}, {"branch": 3, "at": "q = (1/17, 0, 0)", "equivalent_wavevectors": 4, "frequency_cm-1": 53, "speed_km_per_s": 8.4, "lifetime_ps": 24, "percent_of_heat": 3.3}, {"branch": 1, "at": "q = (1/17, 0, 0)", "equivalent_wavevectors": 4, "frequency_cm-1": 29, "speed_km_per_s": 4.7, "lifetime_ps": 69, "percent_of_heat": 3.0}, {"branch": 3, "at": "q = (2/17, 0, 1/13)", "equivalent_wavevectors": 8, "frequency_cm-1": 113, "speed_km_per_s": 7.9, "lifetime_ps": 18, "percent_of_heat": 2.9}, {"branch": 1, "at": "q = (1/17, 1/17, 1/13)", "equivalent_wavevectors": 8, "frequency_cm-1": 50, "speed_km_per_s": 4.7, "lifetime_ps": 43, "percent_of_heat": 2.8}, {"branch": 2, "at": "q = (1/17, 1/17, 0)", "equivalent_wavevectors": 4, "frequency_cm-1": 42, "speed_km_per_s": 4.7, "lifetime_ps": 75, "percent_of_heat": 2.8}, {"branch": 3, "at": "q = (2/17, 1/17, 1/13)", "equivalent_wavevectors": 16, "frequency_cm-1": 125, "speed_km_per_s": 7.2, "lifetime_ps": 7.3, "percent_of_heat": 1.9}, {"branch": 2, "at": "q = (0, 0, 1/13)", "equivalent_wavevectors": 2, "frequency_cm-1": 27, "speed_km_per_s": 4.6, "lifetime_ps": 81, "percent_of_heat": 1.5}], "heat_capacity_weighted_anharmonic_linewidth_percent_of_frequency": 4.2, "cubic_forces_at_classical_thermal_displacements_percent_of_harmonic": 18, "four_phonon_percent_of_heat_carrying_phonons_scattering": 15, "tunnelling_percent_of_conductivity": 3}, "structure": {"cell": {"a": 3.141, "c": 4.427}, "sites": [["Zr", "1a", 0, 0, 0], ["Ti", "1d", 0.5, 0.5, 0.5], ["N", "1b", 0, 0, 0.5], ["N", "1c", 0.5, 0.5, 0]], "relaxed_in": "r²SCAN", "starting_structure": "an ordered model of a disordered alloy, made by putting other elements into a structure from the Materials Project or the Crystallography Open Database and relaxing it with the learned potential PET-OMat"}, "ground_state": {"method": "r²SCAN", "program": "dft", "energy_above_hull_meV_per_atom": 87, "magnetic_order": "none"}, "notes_on_the_results": {"notes": ["Its phonons live so long that scattering by electrons, which is left out, may well dominate. So the conductivity may be several times too high, and fall too fast with temperature.", "The conductivity would be 28% higher without four-phonon scattering, and unchanged in the relaxation-time approximation.", "Our own correction for the longest sound waves, which phono3py's mesh samples poorly, gives 9% of the conductivity.", "At 600 K its phonons are strongly damped. Heat then also shifts their frequencies, which is left out, and can change the value by a third or more.", "A separate calculation of its harmonic spectrum, by frozen waves, found no imaginary mode at its own wavevectors.", "The remaining notes are on the crystal's structure and ground state.", "Another structure of this formula, one from the Materials Project in space group R-3m, lies 27 meV per atom below the crystal."]}, "run_times": {"this_property": ["Drawing of randomly displaced supercells: 1 s on 4 vCPUs (AMD EPYC).", "r²SCAN single point, 100 runs: from 9 s (16 atoms, 6×6×6 k-mesh) to 42 s (32 atoms, 168 k-points) on 16 vCPUs, summing to 39 min.", "phono3py and FourPhonon, phonon Boltzmann transport with three-phonon scattering and randomly sampled four-phonon processes, after a fit of force constants to given forces (4 atoms, 3,757 three-phonon q-points): 2.0 min on 16 vCPUs (AMD EPYC).", "Together these used 11 vCPU-hours."]}}